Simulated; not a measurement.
{"formula": "Sc2Sn", "space_group": "P6_3/mmc", "property": "relaxed structure and formation energy", "method": {"name": "r²SCAN", "program": "dft", "known_error": "On alloys and other crystals with few anions or none in our tests, it missed measured formation enthalpies by 0.05 eV per atom and volumes by 1.5% on average. Its competing phases and elements may have used any of our builds. Put on one zero, their energies agreed within 0.13 meV per atom in nine of ten, but about one magnetic run in fifty ended in another state."}, "notes": ["A learned potential took the relaxation's first steps, and DFT finished it. No distortion of lower symmetry was looked for, except any that an order of spins or orbitals brings, so the crystal may be unstable against one.", "The values with spin–orbit coupling rest on a further run, with no atom moved and the spins started along c. All the others leave it out.", "The hull is built from a list of measured and predicted phases of these elements, in the same method. Most of those were relaxed by a learned potential and then loosely by DFT, which in a few left the potential's cell as it was.", "In our tests the cohesive energies of 22 transition metals missed by 0.4 eV per atom on average, and a compound carries its elements' errors in proportion.", "The states at the Fermi level are averaged over about 0.1 eV.", "A label such as Sc1 counts that element's sites, in the structure's order.", "The formation energy is relative to hcp Sc (ferromagnetic in r²SCAN, unlike the real metal; the moments lower that metal by about 40 meV per Sc atom) and grey Sn.", "r²SCAN puts grey tin, the reference for Sn, about 0.1 eV per atom too far below white tin, the metal (against the real difference in Mehl et al., arXiv:2010.07168). So a metal's formation energy can be about 0.1 eV too high for each Sn atom, as our fit to measured intermetallics also finds, with a wide scatter. That changes its energy above the hull only where elemental Sn is a competing phase.", "r²SCAN can give a metal moments that are too large, or that the real one lacks, and can choose the wrong order."], "structure": {"cell": {"a": 5.037, "c": 6.188}, "sites": [["Sc", "2a", 0, 0, 0], ["Sc", "2c", "1/3", "2/3", 0.25], ["Sn", "2d", "1/3", "2/3", 0.75]], "relaxed_in": "r²SCAN", "before_relaxation": {"source": "a calculated one from the Alexandria database", "space_group": "P6_3/mmc", "cell": {"a": 5.038, "c": 6.187}, "sites": [["Sc", "2a", 0, 0, 0], ["Sc", "2c", "1/3", "2/3", 0.25], ["Sn", "2d", "1/3", "2/3", 0.75]]}}, "values": {"formation_energy_eV_per_atom": -0.639, "energy_above_hull_meV_per_atom": 32, "cohesive_energy_eV_per_atom": 4.41, "band_gap_eV": 0.0, "states_at_fermi_level_per_eV_per_atom": 0.46, "unenhanced_sommerfeld_coefficient_mJ_per_K2_per_mol_of_atoms": 1.09, "density_g_per_cm3": 5.09, "volume_Å3_per_atom": 22.67, "magnetic_order": "ferromagnetic", "kind_of_order_is_decided_in_this_method": true, "net_moment_μB_per_formula_unit": 1.78, "formation_energy_with_spin_orbit_eV_per_atom": -0.64, "band_gap_with_spin_orbit_eV": 0.0, "states_at_fermi_level_with_spin_orbit_per_eV_per_atom": 0.44, "dimensions_of_bonding": 3, "is_polar": false, "nearest_neighbours_Å": {"Sc–Sn": 2.91, "Sc–Sc": 3.09}, "neighbours": {"Sc1": "8 Sc (2 at 3.09 and 6 at 3.29 Å) and 6 Sn at 3.29 Å", "Sc2": "5 Sn (3 at 2.91 and 2 at 3.09 Å) and 6 Sc at 3.29 Å", "Sn": "11 Sc (3 at 2.91, 2 at 3.09 and 6 at 3.29 Å)"}, "lowest_mixture_of_other_formulas": [{"formula": "Sc5Sn3", "space_group": "P6_3/mcm", "share_of_atoms": 0.667, "formation_energy_eV_per_atom": -0.753, "structure_is_from": "the Materials Project"}, {"formula": "Sc3Sn", "space_group": "P6_3/mmc", "share_of_atoms": 0.333, "formation_energy_eV_per_atom": -0.509, "structure_is_from": "the Materials Project"}], "energy_above_that_mixture_meV_per_atom": 32}, "notes_on_the_results": {"notes": ["Another structure of this formula, one from Alexandria in space group Pnma, lies 10 meV per atom above the crystal."]}, "run_times": {"relaxation_and_ground_state": ["The learned potential PET-MAD, first guess at the structure, which DFT may not use (6 atoms): 6 s on 4 vCPUs (AMD EPYC).", "r²SCAN single point, 12 runs: from 8 s (6 atoms, 294 k-points, light settings) to 66 s (12 atoms, 144 k-points, spin-polarised, light settings) on 4 vCPUs (Intel Xeon), summing to 5.6 min.", "r²SCAN single point, 3 runs (spin-polarised): from 19 s (12 atoms, 144 k-points, light settings) to 36 s (24 atoms, 72 k-points, light settings) on 16 vCPUs (Intel Xeon), summing to 77 s.", "r²SCAN relaxation, 2 runs (spin-polarised): 9 s (6 atoms, 384 k-points, 3 steps) and 20 s (12 atoms, 144 k-points, 5 steps) on 16 vCPUs (Intel Xeon).", "r²SCAN single point with band energies (6 atoms, 800 k-points, bands at 150 k-points, spin-polarised): 11 s on 16 vCPUs (Intel Xeon).", "r²SCAN single point with density of states (6 atoms, 180 k-points, 1,440-point k-mesh for the density of states, spin-polarised): 22 s on 4 vCPUs (Intel Xeon).", "r²SCAN+SOC single point with density of states (6 atoms, 180 k-points, 1,440-point k-mesh for the density of states): 17 s on 16 vCPUs (Intel Xeon).", "Together these used 60 vCPU-minutes."]}}